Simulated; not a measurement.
{"formula": "NdScO3", "space_group": "Pnma", "property": "electric field gradients and quadrupole couplings", "method": {"name": "r²SCAN", "program": "our DFT code", "known_error": "In our tests on 74 crystals, 83 quadrupole couplings of various elements lay typically 10% from the measured ones, and within 25% four times in five, though small ones can be far off."}, "notes": ["The gradients are for atoms at rest. Vzz is the tensor's principal value of largest size. A coupling is the size of eQVzz/h, for the isotope's tabulated quadrupole moment Q (Stone, IAEA, INDC(NDS)-0833, 2021). A site's number counts its element's sites in the structure's order.", "Any hyperfine field from the 4f moments of Nd is left out.", "The remaining notes are on the crystal's structure and ground state.", "Nd is calculated as trivalent, with its 4f electrons held in the core, so their moment and levels are left out. Its PAW file is pslibrary's, regenerated with an added f projector that was set by agreement with VASP.", "The gap in r²SCAN is usually too narrow, but the 4f levels that are left out, above all Pr's and Tb's, can really lie inside a wide gap, and make the real one narrower still."], "caution": "Some of these results are doubtful; see the notes after them.", "values": {"sites": {"Nd": {"Vzz_1e21_V_per_m2": null}, "Sc": {"Vzz_1e21_V_per_m2": -0.82, "asymmetry": 0.86, "Vzz_axis": "at 18° to its shortest bond (to O)", "isotope": "45Sc", "quadrupole_coupling_size_MHz": 4.38, "highest_NQR_line_MHz": 0.864}, "O1": {"Vzz_1e21_V_per_m2": 0.93, "asymmetry": 0.07, "isotope": "17O", "quadrupole_coupling_size_MHz": 0.579, "highest_NQR_line_MHz": 0.173}, "O2": {"Vzz_1e21_V_per_m2": 2.18, "asymmetry": 0.33, "isotope": "17O", "quadrupole_coupling_size_MHz": 1.35, "highest_NQR_line_MHz": 0.396}}}, "structure": {"cell": {"a": 5.8, "b": 8.019, "c": 5.578}, "sites": [["Nd", "4c", 0.0565, 0.25, 0.4844], ["Sc", "4a", 0, 0, 0], ["O", "4c", 0.4603, 0.25, 0.6081], ["O", "8d", 0.2001, 0.5571, 0.699]], "relaxed_in": "r²SCAN", "starting_structure": "a measured one from the Crystallography Open Database"}, "ground_state": {"method": "r²SCAN", "program": "our DFT code", "energy_above_hull_meV_per_atom": 0, "magnetic_order_without_4f_moments": "none"}, "notes_on_the_results": {"notes": ["In 10²¹ V/m², Vzz comes out as −13.5 (asymmetry 0.38) at Nd. That isn't given as a value, since the 4f electrons are frozen as a round shell, which leaves out their own gradient.", "Where the asymmetry is near 1, Vzz's sign and axis say little."]}, "run_times": {"this_property": ["Our DFT code, r²SCAN single point with electric field gradients (20 atoms, 150 k-points): 21 s on 4 vCPUs (AMD EPYC)."]}}